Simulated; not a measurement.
{"formula": "YCd", "space_group": "Pm-3m", "property": "plasma frequency and Fermi velocity", "method": {"name": "r²SCAN", "program": "The DFT code and BoltzTraP2 26.3.1", "known_error": "In our tests on 28 metals, its plasma frequencies missed the measured ones by 13% in the median and were mostly too high, most of all in the magnets Fe and FeSn, at 1.7 and 2.6 times the measured."}, "notes": ["BoltzTraP2 interpolated the bands from 146 irreducible k-points. The sums over the Fermi surface are at 300 K, without spin–orbit coupling. The plasma frequency is Drude's, unscreened. All electrons are taken to have one mean free path λ, which isn't calculated. Correlations that make electrons heavier are left out."], "values": {"plasma_frequency_eV": 4.3, "rms_fermi_velocity_1e5_m_per_s": 4.78, "resistivity_times_mean_free_path_1e-16_ohm_m2": 13.2}, "structure": {"cell": {"a": 3.737}, "sites": [["Y", "1a", 0, 0, 0], ["Cd", "1b", 0.5, 0.5, 0.5]], "relaxed_in": "r²SCAN", "starting_structure": "a measured one from the Crystallography Open Database"}, "ground_state": {"method": "r²SCAN", "program": "dft", "energy_above_hull_meV_per_atom": 0, "magnetic_order": "none"}, "run_times": {"this_property": ["r²SCAN single point with band energies, 3 runs (2 atoms, 864 k-points): from 4 s (bands at 60 k-points) to 7 s (bands at 146 k-points) on 4 vCPUs (AMD EPYC), summing to 16 s.", "BoltzTraP2, band interpolation and Boltzmann transport, 2 runs (2 atoms, 3 bands): 6 s (60 irreducible k-points) and 6 s (146 irreducible k-points) on 4 vCPUs (AMD EPYC).", "Together these used 1.9 vCPU-minutes."]}}